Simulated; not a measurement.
{"formula": "La2CoGa7", "space_group": "P-4m2", "property": "relaxed structure and formation energy", "method": {"name": "r²SCAN", "program": "dft", "known_error": "On magnetic metals in our tests, it missed measured formation enthalpies by 0.08 eV per atom and volumes by 2% on average. Its competing phases and elements may have used any of our builds. Put on one zero, their energies agreed within 0.13 meV per atom in nine of ten, but about one magnetic run in fifty ended in another state."}, "notes": ["A learned potential took the relaxation's first steps, and DFT finished it. No distortion of lower symmetry was looked for, except any that an order of spins or orbitals brings, so the crystal may be unstable against one.", "The hull is built from a list of measured and predicted phases of these elements, in the same method. Most of those were relaxed by a learned potential and then loosely by DFT, which in a few left the potential's cell as it was.", "In our tests the cohesive energies of 22 transition metals missed by 0.4 eV per atom on average, and a compound carries its elements' errors in proportion.", "The states at the Fermi level are averaged over about 0.1 eV.", "A label such as Ga1 counts that element's sites, in the structure's order.", "The formation energy is relative to double hcp La, ferromagnetic fcc Co (lower in r²SCAN than its usual form) and α-Ga.", "Our list of phases has no other structure of this formula, so none was compared.", "The relaxed crystal is itself among the listed phases, one from the Materials Project.", "r²SCAN puts the magnetic metals Cr, Fe and Co too low in energy beside many of their compounds, so one that has been made can seem unstable, most of all where that element is among its competing phases. In our tests, the formation energies of CoSb, Co₂P, Zr₂Co, HfCo₂, FeGe, FeSi and Cr₃Si lay about 0.1 to 0.2 eV per atom above measured ones, but those of Pt's alloys with Cr or Fe (CrPt₃, FePt, FePt₃ and Fe₃Pt) lay about as far below.", "A non-collinear magnetic order, of which none was calculated, may be lower.", "r²SCAN can give a metal moments that are too large, or that the real one lacks, and can choose the wrong order."], "caution": "Some of these results are doubtful; see the notes after them.", "structure": {"cell": {"a": 4.315, "c": 10.518}, "sites": [["La", "2g", 0, 0.5, 0.2456], ["Co", "1a", 0, 0, 0], ["Ga", "1b", 0.5, 0.5, 0], ["Ga", "1c", 0.5, 0.5, 0.5], ["Ga", "1d", 0, 0, 0.5], ["Ga", "2g", 0, 0.5, 0.6357], ["Ga", "2g", 0, 0.5, 0.8739]], "relaxed_in": "r²SCAN", "before_relaxation": {"source": "a calculated one from the Materials Project", "space_group": "P-4m2", "cell": {"a": 4.29, "c": 10.67}, "sites": [["La", "2g", 0, 0.5, 0.2432], ["Co", "1a", 0, 0, 0], ["Ga", "1b", 0.5, 0.5, 0], ["Ga", "1c", 0.5, 0.5, 0.5], ["Ga", "1d", 0, 0, 0.5], ["Ga", "2g", 0, 0.5, 0.6409], ["Ga", "2g", 0, 0.5, 0.8799]]}}, "values": {"formation_energy_eV_per_atom": -0.54, "energy_above_hull_meV_per_atom": 46, "cohesive_energy_eV_per_atom": 3.79, "band_gap_eV": 0.0, "states_at_fermi_level_per_eV_per_atom": 0.32, "unenhanced_sommerfeld_coefficient_mJ_per_K2_per_mol_of_atoms": 0.75, "density_g_per_cm3": 6.99, "volume_Å3_per_atom": 19.59, "magnetic_order": "antiferromagnetic", "kind_of_order_is_decided_in_this_method": true, "net_moment_μB_per_formula_unit": 0.0, "dimensions_of_bonding": 3, "is_polar": false, "nearest_neighbours_Å": {"Ga–Ga": 2.51, "Co–Ga": 2.53, "La–Ga": 3.3}, "neighbours": {"La": "14 Ga (8 at 3.30, 2 at 3.37 and 4 at 3.44 Å) and 2 Co at 3.37 Å", "Co": "8 Ga (4 at 2.53 and 4 at 3.05 Å) and 4 La at 3.37 Å [distorted cuboctahedron]", "Ga1": "4 Ga at 2.53 Å, 4 Co at 3.05 Å and 4 La at 3.37 Å [distorted cuboctahedron]", "Ga2 and Ga3": "8 Ga (4 at 2.59 and 4 at 3.05 Å) and 4 La at 3.44 Å [distorted cuboctahedron]", "Ga4": "5 Ga (1 at 2.51 and 4 at 2.59 Å) and 4 La at 3.30 Å", "Ga5": "3 Ga (1 at 2.51 and 2 at 2.53 Å), 2 Co at 2.53 Å and 4 La at 3.30 Å"}, "lowest_mixture_of_other_formulas": [{"formula": "La3Ga8", "space_group": "Immm", "share_of_atoms": 0.733, "formation_energy_eV_per_atom": -0.727, "structure_is_from": "Alexandria"}, {"formula": "CoGa2", "space_group": "P4/mmm", "share_of_atoms": 0.2, "formation_energy_eV_per_atom": -0.204, "structure_is_by_analogy": true}, {"formula": "CoGa", "space_group": "Pm-3m", "share_of_atoms": 0.067, "formation_energy_eV_per_atom": -0.189, "structure_is_from": "the Materials Project"}], "energy_above_that_mixture_meV_per_atom": 46}, "notes_on_the_results": {"notes": ["In its magnetic order, a distortion shifts atoms by up to 0.03 Å, which is averaged out in the structure that is given."]}, "run_times": {"relaxation_and_ground_state": ["The learned potential PET-OMat, first guess at the structure, which DFT may not use (10 atoms): 10 s on 4 vCPUs (AMD EPYC).", "r²SCAN single point, 8 runs (10 atoms): from 13 s (192 k-points, light settings) to 55 s (432 k-points, spin-polarised) on 4 vCPUs, summing to 4.0 min.", "r²SCAN single point, 11 runs (spin-polarised): from 11 s (20 atoms, 100 k-points, light settings) to 3.2 min (40 atoms, 216 k-points) on 16 vCPUs, summing to 9.3 min.", "r²SCAN relaxation, 3 runs (spin-polarised): from 20 s (10 atoms, 196 k-points, 5 steps) to 2.0 min (40 atoms, 75 k-points, 4 steps) on 16 vCPUs (AMD EPYC), summing to 3.0 min.", "r²SCAN single point with band energies (40 atoms, 216 k-points, bands at 57 k-points, spin-polarised): 6.1 min on 16 vCPUs (AMD EPYC).", "Together these used 5.2 vCPU-hours."]}}